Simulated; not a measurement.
{"formula": "RbF", "space_group": "Fm-3m", "property": "the optical frequencies, with the atoms that move in each", "method": {"name": "lattice dynamics at Γ, starting from the crystal as relaxed in RPBE", "program": "our DFT code", "run_in": "RPBE", "as_run": ["Our DFT code calculated the vibrations at Γ by perturbation theory in RPBE, for the relaxed crystal."], "in_general": "The harmonic frequencies at the zone centre of the primitive cell are calculated in the ground state's own method and magnetic order, for a metal or an insulator. They leave out the longitudinal shift, anharmonicity and the rest of the zone, so they can't show that a crystal is stable. Against 15 or more crystals' measurements, r²SCAN's and HSE06's highest frequency was typically 2 or 3% off, more if soft. Our DFT code gives the force constants, or VASP the forces on displaced atoms, from which our own scripts take them. The scripts impose the crystal's symmetry and the acoustic sum rule, and find the modes."}, "notes": ["Our DFT code calculated the vibrations at Γ by perturbation theory in RPBE, for the relaxed crystal."], "values": {"lowest_optical_vibration_at_Γ_in_cm⁻¹": 108, "highest_vibration_at_Γ_without_the_longitudinal_shift_in_cm⁻¹": 108}, "structure": {"cell": {"a": 5.923}, "sites": [["Rb", "4a", 0, 0, 0], ["F", "4b", 0.5, 0.5, 0.5]], "relaxed_in": "RPBE", "starting_structure": "a measured one from the Crystallography Open Database"}, "notes_on_the_results": {"notes": ["Optical vibrations at Γ in cm⁻¹: 108 (×3). Its kinetic energy is 82% F and 18% Rb. In a polar crystal these are the transverse frequencies.", "Each element's frequency in cm⁻¹, if one of its atoms moved in every primitive cell, all in step, with the other atoms held, as a root mean square over sites and directions: Rb 46 and F 97. The root mean square of all the frequencies at Γ, with the three acoustic ones as zero, is 76 cm⁻¹."]}, "run_times": {"this_calculation": ["Our DFT code, RPBE DFPT Γ-point phonons with their ground state (2 atoms, 6×6×6 k-mesh): 2 s on 4 vCPUs (Intel Xeon)."]}}